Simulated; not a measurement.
{"formula": "AgAuZn", "space_group": "Cm", "property": "relaxed structure and formation energy", "method": {"name": "r²SCAN", "program": "dft", "known_error": "On alloys and other crystals with few anions or none in our tests, it missed measured formation enthalpies by 0.05 eV per atom and volumes by 1.5% on average. Its competing phases and elements may have used any of our builds. Put on one zero, their energies agreed within 0.13 meV per atom in nine of ten, but about one magnetic run in fifty ended in another state."}, "notes": ["A learned potential took the relaxation's first steps, and DFT finished it. No distortion of lower symmetry was looked for, except any that an order of spins or orbitals brings, so the crystal may be unstable against one.", "The values with spin–orbit coupling rest on a further run, with no atom moved. All the others leave it out.", "The hull is built from a list of measured and predicted phases of these elements, in the same method. Most of those were relaxed by a learned potential and then loosely by DFT, which in a few left the potential's cell as it was.", "In our tests the cohesive energies of 22 transition metals missed by 0.4 eV per atom on average, and a compound carries its elements' errors in proportion.", "The states at the Fermi level are averaged over about 0.1 eV.", "A label such as Ag1 counts that element's sites, in the structure's order.", "The formation energy is relative to fcc Ag, fcc Au and hcp Zn."], "caution": "Some of these results are doubtful; see the notes after them.", "structure": {"cell": {"a": 8.583, "b": 4.121, "c": 5.648, "beta": 102.58}, "sites": [["Ag", "2a", 0, 0, 0], ["Ag", "2a", 0.3291, 0, 0.1779], ["Au", "2a", 0.3349, 0, 0.683], ["Au", "2a", 0.6605, 0, 0.3599], ["Zn", "2a", 0.6666, 0, 0.8493], ["Zn", "2a", 0.9958, 0, 0.5034]], "relaxed_in": "r²SCAN", "before_relaxation": {"source": "a calculated one from the Alexandria database", "space_group": "Cm", "cell": {"a": 8.618, "b": 4.22, "c": 5.702, "beta": 103.26}, "sites": [["Ag", "2a", 0, 0, 0], ["Ag", "2a", 0.3323, 0, 0.1795], ["Au", "2a", 0.3342, 0, 0.6838], ["Au", "2a", 0.6659, 0, 0.3598], ["Zn", "2a", 0.6669, 0, 0.8535], ["Zn", "2a", 0.9989, 0, 0.5018]]}}, "values": {"formation_energy_eV_per_atom": -0.122, "energy_above_hull_meV_per_atom": 47, "cohesive_energy_eV_per_atom": 2.71, "band_gap_eV": 0.0, "states_at_fermi_level_per_eV_per_atom": 0.27, "unenhanced_sommerfeld_coefficient_mJ_per_K2_per_mol_of_atoms": 0.64, "density_g_per_cm3": 12.61, "volume_Å3_per_atom": 16.25, "magnetic_order": "none", "formation_energy_with_spin_orbit_eV_per_atom": -0.126, "band_gap_with_spin_orbit_eV": 0.0, "states_at_fermi_level_with_spin_orbit_per_eV_per_atom": 0.28, "dimensions_of_bonding": 3, "is_polar": true, "nearest_neighbours_Å": {"Au–Zn": 2.72, "Ag–Zn": 2.75, "Ag–Ag": 2.78}, "neighbours": {"Ag1": "5 Zn (2 at 2.75, 2 at 2.80 and 1 at 2.85 Å), 3 Ag (1 at 2.78 and 2 at 2.84 Å) and 4 Au (2 at 2.89 and 2 at 3.01 Å) [cuboctahedron]", "Ag2": "3 Ag (1 at 2.78 and 2 at 2.84 Å), 5 Au (2 at 2.81 and 3 at 2.84 Å) and 4 Zn at 2.92 Å [cuboctahedron]", "Au1": "6 Zn (4 at 2.79, 1 at 2.80 and 1 at 2.87 Å), 4 Ag (1 at 2.81, 1 at 2.84 and 2 at 2.89 Å) and 2 Au at 2.94 Å [cuboctahedron]", "Au2": "5 Zn at 2.72 to 2.90 Å, 5 Ag (1 at 2.81, 2 at 2.84 and 2 at 3.01 Å) and 2 Au at 2.94 Å [cuboctahedron]", "Zn1": "5 Ag (2 at 2.75, 1 at 2.80 and 2 at 2.92 Å), 5 Au at 2.75 to 2.90 Å and 2 Zn at 2.99 Å [cuboctahedron]", "Zn2": "6 Au at 2.72 to 2.87 Å, 4 Ag (1 at 2.80, 1 at 2.85 and 2 at 2.92 Å) and 2 Zn at 2.99 Å [cuboctahedron]"}, "lowest_mixture_of_other_formulas": [{"formula": "Ag2AuZn", "space_group": "I4/mmm", "share_of_atoms": 0.667, "formation_energy_eV_per_atom": -0.116, "structure_is_from": "Alexandria"}, {"formula": "AuZn", "space_group": "P2_13", "share_of_atoms": 0.333, "formation_energy_eV_per_atom": -0.232, "structure_is_by_analogy": true}], "energy_above_that_mixture_meV_per_atom": 33}, "notes_on_the_results": {"notes": ["The crystal lies 47 meV per atom above another structure of this formula, one built by analogy with a form of CeAuZn, in space group P6_3/mmc. That structure has a formation energy of −0.169 eV per atom and 16.4 Å³ per atom, and is listed with 6 atoms in its primitive cell. On its own mesh of k-points, that structure's gap is zero in r²SCAN.", "The AuZn in the mixture lies 10 meV per atom below a measured form, which is in space group Pm-3m (COD 1510322).", "The relaxed crystal is itself among the listed phases, one from Alexandria.", "No lower state came from starting with parallel spins."]}, "run_times": {"relaxation_and_ground_state": ["The learned potential PET-MAD, first guess at the structure, which DFT may not use (6 atoms): 14 s on 4 vCPUs (AMD EPYC).", "r²SCAN single point, 5 runs (6 atoms): from 16 s (360 k-points, light settings) to 36 s (972 k-points) on 4 vCPUs (Intel Xeon), summing to 2.1 min.", "r²SCAN relaxation, 2 runs (6 atoms): 20 s (972 k-points, 6 steps) and 21 s (450 k-points, 13 steps) on 16 vCPUs (AMD EPYC).", "r²SCAN single point with band energies (6 atoms, 480 k-points, bands at 598 k-points): 16 s on 16 vCPUs (AMD EPYC).", "r²SCAN single point with density of states (6 atoms, 240 k-points, 1,920-point k-mesh for the density of states): 13 s on 16 vCPUs (AMD EPYC).", "r²SCAN+SOC single point with density of states (6 atoms, 240 k-points, 1,920-point k-mesh for the density of states): 34 s on 16 vCPUs (AMD EPYC).", "Together these used 37 vCPU-minutes."]}}